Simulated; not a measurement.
{"property": "capture of carriers at a defect's level", "host": "orthorhombic Si₂N₂O", "formula": "Si2N2O", "space_group": "Cmc2_1", "defect": "an interstitial H", "symbol": "H_i", "level": "(+1/0)", "series": ["Capture at the levels of H_i in orthorhombic Si₂N₂O", "Capture at the (+1/0) level of H_i in orthorhombic Si₂N₂O, alone and with a neighbouring defect", "Capture at the (+1/0) level of interstitials in orthorhombic Si₂N₂O", "Capture at the (+1/0) level of interstitial H, in several hosts"], "method": "Every value is calculated by DFT, and not measured, in our plane-wave PAW DFT code. Each is under its method's name: the screened hybrid HSE06; DD-r²SCAN, which is r²SCAN with a share of 1/ε∞ = 0.311 of unscreened exact exchange; the middle-range hybrid HISS; or plain r²SCAN, whose gap is too narrow. The cell has 160 sites, on r²SCAN's lattice, with one mean-value k-point and smooth cutoffs centred on 510 eV (HSE06 and HISS) and 540 eV (DD-r²SCAN and r²SCAN). Each charge's start came from a search of many sites, shapes and spins in r²SCAN and HSE06, on an earlier build. HSE06 relaxed those starts. To find two states that a downhill path joins, one charge's structure is then given the other charge and relaxed. Each method relaxed both states at those spins, and followed each along the line through the minima, with closed shells kept unpolarised. Lower electronic states were searched for at both minima's structures, and not at the other points. The points take a looser SCF tolerance than the default, which moved a test's energy by under 0.2 meV. Where the carrier leaves its orbital on the defect, the difference of the two curves is extended as a straight line. Levels have Kumagai and Oba's correction (Phys. Rev. B 89, 195205), and count from that method's own band edges. The ions beyond the cell are added, as a second vibration that a point charge displaces, to the relaxation energies, Huang–Rhys factors, light, barriers and cross-sections. Cross-sections follow Alkauskas, Yan and Van de Walle (Phys. Rev. B 90, 075202), on each method's anharmonic curves. All take HSE06's electron–phonon coupling with the bands within 26 meV of the edge, uncorrected for the cell's charge, and a point charge's Sommerfeld factor at HSE06's harmonic mean mass. That analysis is by our own code. There is no spin–orbit coupling, dispersion term, vibrational entropy or narrowing of the gap by vibrations.", "lab_check": {"result": "This kind missed most of the marks that were set before it was compared with measurements. Only its levels passed. The figures are HSE06's, mostly for Si, Ge and GaN, and no gate oxide or silicon nitride was checked.", "levels": "Passed in HSE06 and DD-r²SCAN, and missed in the other two. 55 of 57 were found, and missed by 0.13 eV on average (10% of the gap), and by up to 0.67. DD-r²SCAN's missed by 0.13, HISS's by 0.18 and r²SCAN's by 0.28. Differences within a host missed by 0.14 eV, which is 90% of their mean size, though those over 0.2 eV had the right sign in 93% of pairs. The only three in oxides (Ga₂O₃ and ZnO) were all about 0.4 eV too shallow (34 to 71% of their depth). HSE06's gaps of GaN and AlN are 8% too narrow, and the other hybrids' 5 to 16% too wide. Oxides' gaps may be further off.", "relaxation_energies": "Missed. 20 were too large by 0.17 eV on average (53% of the measured mean), as an offset and not a factor, and the other hybrids' were larger still. In GaN about 0.07 eV of that comes from how the measured ones are defined. Changes within a host were good to 28%, and those over 0.1 eV had the right sign in 96% of pairs. Ten phonon energies were 37% too low, largely as they leave out the ions beyond the cell.", "light": "Missed. All 16 energies were too low, by 0.45 eV on average (17%; DD-r²SCAN's missed by 12% and HISS's by 11%) and by up to 1.3 in ZnO, though changes over 0.2 eV within a host all had the right sign. Ten widths in GaN were within 11% on average, but their order was unreliable.", "cross_sections": "Missed badly. 30 of 44 got a value. The 16 that release under three times their relaxation energy were off by a median factor of 10, and by up to 10⁵. The other 14 were off by a median factor of about 6,000, and by up to 10¹⁰ or more, nearly all too low, as were all 7 at attractive centres.", "barriers": "Missed. The cross-sections' own had a value for only 11, which missed by 0.02 eV on average, or as much as their size. Of the 16 classical barriers on the curves, 8 were under 0.1 eV, and the rest were 0.12 to 2.3 eV. So a high barrier or a small cross-section here doesn't show that the real capture is slow."}, "known_error": "A random sample, of 69 levels of 25 defects, was repeated in HSE06 in a cell about twice as large, at one k-point. In gaps over 2 eV the levels moved by 0.3% of the gap on average, the relaxation energies by 1.5% of their mean and the barriers by 5% of theirs. In narrower gaps those were 1.3%, 7% and 27%, the last mostly in a few cases. Cross-sections typically moved under twofold, but at worst by over 10⁵ (in Ge). By the later, fuller set of those repeats, about one in nine distances between the minima, and one in seven Huang–Rhys factors, moved by 10% or more. Searching 26 crossings in all coordinates changed their barriers by about 20% of their mean, and lowered 5 by over 0.1 eV. In a small cell, VASP's HSE06 repeated 172 sums of the two relaxation energies to 0.3% of their mean in the wider gaps, and to 0.5% in the narrower. In one more it ended in another electronic state, and was 55% higher. A barrier that rests on an extended curve is rough. Searching 61 defects again, with three times the random moves, found a lower state at 7 of their 183 stable charges (4%).", "definitions": "Q is the mass-weighted distance along the straight line from the higher charge's minimum (x = 0) to the lower's (x = 1). A charge's relaxation energy is its energy at the other's structure above its own minimum. Its phonon energy is from the cell's curvature along Q about that minimum, and its Huang–Rhys factor counts the phonons in its relaxation. A barrier on the curves is the least classical energy at which the two states meet, with the carrier at its band's edge. Tunnelling or a crossing off the line can make a real activation energy far lower, and a repulsive centre's field adds to it. Marcus's is (released − λ)²/4λ, for the mean relaxation energy λ, where the two are within twofold. A capture is inverted if it releases more than the final charge's relaxation energy. Light's energies are vertical ones, between the level and that band's edge. They're given where they lie in the gap and both charges keep the carrier on the defect, and don't show that it glows. A width is at half height, for a Gaussian. It takes one vibration along the line for all those in the cell, and so is narrower than they would give wherever soft and stiff ones both take part. A cross-section is for direct capture by many phonons alone, into one final structure, and is the coefficient over √(3kT/m), with the density-of-states mass. It leaves out capture through excited or hydrogen-like states, other vibrations, Auger capture and light, so a real one can be far larger. The carrier is taken to be in its band, though many oxides trap holes by themselves. A host's atom between the sites, with an empty site beside it, has sometimes just swung aside by about 1 Å, with its bonds whole. A small v is a vacancy.", "notes_with_values_in_HSE06_unless_they_name_another_method": ["Some of these results are doubtful; see the notes after them."], "band_gap_eV": {"HSE06": 6.6, "DD-r²SCAN": 8.05, "HISS": 7.43, "r²SCAN": 5.63}, "level_above_valence_band_eV": {"HSE06": 4.4, "DD-r²SCAN": 5.07, "HISS": 4.82, "r²SCAN": 3.6}, "distance_between_the_minima_u½Å": {"HSE06": 2.06, "DD-r²SCAN": 2.05, "HISS": 2.06, "r²SCAN": 2.05}, "longest_move_of_an_atom_Å": {"HSE06": 1.32, "DD-r²SCAN": 1.34, "HISS": 1.35, "r²SCAN": 1.31}, "part_of_each_relaxation_energy_from_ions_beyond_the_cell_eV": 0.24, "states": [{"charge": 1, "net_spin_μB": 0, "structure_in_HSE06": "One H lies between the sites, with 1 N at 1.03 Å.", "relaxation_energy_eV": {"HSE06": 4.89, "DD-r²SCAN": 5.25, "HISS": 5.43, "r²SCAN": 4.36}, "phonon_energy_meV": {"HSE06": 339, "DD-r²SCAN": 352, "HISS": 354, "r²SCAN": 332}, "Huang_Rhys_factor": {"HSE06": 16.0, "DD-r²SCAN": 16.0, "HISS": 17.0, "r²SCAN": 14.0}}, {"charge": 0, "net_spin_μB": 1, "structure_in_HSE06": "One H lies between the sites, with 2 O at 2.34 to 2.44 Å and 2 N at 2.55 Å.", "relaxation_is_a_rough_one_from_an_extended_curve_in": "HSE06, DD-r²SCAN, HISS and r²SCAN", "relaxation_energy_eV": {"HSE06": 3.07, "DD-r²SCAN": 3.4, "HISS": 3.44, "r²SCAN": 2.99}, "phonon_energy_meV": {"HSE06": 61, "DD-r²SCAN": 62, "HISS": 63, "r²SCAN": 60}, "Huang_Rhys_factor": {"HSE06": 49.0, "DD-r²SCAN": 53.0, "HISS": 52.0, "r²SCAN": 48.0}}], "electron_capture": {"reaction": "H_i(+1) + e⁻ → H_i(0)", "centre": "attractive", "energy_released_eV": {"HSE06": 2.2, "DD-r²SCAN": 2.98, "HISS": 2.61, "r²SCAN": 2.03}, "barrier_rests_on_an_extended_curve_in": "HSE06, DD-r²SCAN, HISS and r²SCAN", "barrier_on_the_curves_eV": {"DD-r²SCAN": 0.04}, "Marcus's_barrier_eV": {"HSE06": 0.2, "DD-r²SCAN": 0.11, "HISS": 0.19, "r²SCAN": 0.18}, "doubts_on_the_cross_section": "An attractive centre often captures much faster through its hydrogen-like states.", "direct_multiphonon_cross_section_at_300_K_cm²": {"HSE06": 2.6e-15, "DD-r²SCAN": 1.1e-14, "HISS": 4.1e-15, "r²SCAN": 1.4e-15}, "its_range_among_the_hybrids_in_decades": 0.6, "in_HSE06": {"coupling_eV_per_u½Å": 0.016, "coupling_taken_at": "H_i(0)", "Sommerfeld_factor_at_300_K": 18.0, "coefficient_at_300_K_cm³_per_s": 4.5e-08, "cross_section_cm²": {"150 K": 5.2e-15, "450 K": 1.8e-15}, "its_activation_energy_near_300_K_eV": -0.03}}, "hole_capture": {"reaction": "H_i(0) + h⁺ → H_i(+1)", "centre": "neutral", "energy_released_eV": {"HSE06": 4.4, "DD-r²SCAN": 5.07, "HISS": 4.82, "r²SCAN": 3.6}, "barrier_on_the_curves_eV": {"HSE06": 0.07, "DD-r²SCAN": 0.01, "HISS": 0.08}, "Marcus's_barrier_eV": {"HSE06": 0.01, "DD-r²SCAN": 0.03, "HISS": 0.01, "r²SCAN": 0.0}, "doubts_on_the_cross_section": "In HSE06 and HISS the curves cross close to the minimum at which the coupling was taken, where a coupling that is linear in the move vanishes, so the cross-section may be off tenfold or more, mostly by being too small.", "direct_multiphonon_cross_section_at_300_K_cm²": {"HSE06": 9.7e-16, "HISS": 8.1e-16, "r²SCAN": 3.6e-16}, "its_range_among_the_hybrids_in_decades": 0.1, "in_HSE06": {"coupling_eV_per_u½Å": 0.12, "coupling_taken_at": "H_i(0)", "Sommerfeld_factor_at_300_K": 1.0, "coefficient_at_300_K_cm³_per_s": 7.5e-09, "cross_section_cm²": {"150 K": 1.2e-15, "450 K": 9.2e-16}, "its_activation_energy_near_300_K_eV": 0.0}}, "agreement_between_methods": {"the_level_lies": {"in the gap's upper half": "HSE06, DD-r²SCAN, HISS and r²SCAN"}, "the_lower_barrier_on_the_curves_is": {"the hole's": "HSE06, HISS and r²SCAN", "neither, within 0.05 eV or both too high": "DD-r²SCAN"}, "the_electron's_capture_is": {"not inverted": "HSE06, DD-r²SCAN, HISS and r²SCAN"}, "the_hole's_capture_is": {"not inverted": "HSE06, DD-r²SCAN, HISS and r²SCAN"}, "range_of_λ_among_the_hybrids_as_percent_of_its_mean": 11}, "atoms_in_HSE06": {"orbital_that_takes_the_carrier": "By Löwdin's projections at x = 0.5 and one k-point, which can make like atoms differ, it has 63% on H1 (mostly s) and 24% on N1 (mostly p), and 0% on the half of the atoms that is furthest from the defect.", "bonds_and_near_distances_that_change_most_Å_from_+1_to_0": ["N1–H1 1.031 → 2.548", "Si3–N1 1.852 → 1.727", "N1–Si2 1.841 → 1.722", "Si1–N1 1.832 → 1.719", "Si5–O1 1.655 → 1.621", "Si4–N3 1.753 → 1.727"], "columns": "atom | place at x = 0, in Å from the defect's middle | move to x = 1, in Å | moments at x = 0 and 1, in μB | Bader charges likewise", "nearest_atoms": ["H1 | 0.00 0.00 0.00 | -0.88 0.90 -0.42 | 0.00 0.68 | 0.43 0.00", "N1 | 0.90 -0.43 0.27 | 0.20 -0.10 0.06 | 0.00 0.04 | -2.04 -2.39", "Si1 | 0.67 -0.36 2.09 | 0.02 -0.01 -0.09 | 0.00 0.01 | 3.23 3.24", "Si2 | 2.04 0.80 -0.47 | -0.05 -0.07 0.04 | 0.00 0.02 | 3.22 3.24", "Si3 | 0.66 -2.11 -0.48 | 0.03 0.08 0.05 | 0.00 0.01 | 3.23 3.24", "N2 | -2.81 -0.51 0.32 | -0.04 -0.02 0.02 | 0.00 0.04 | -2.39 -2.39", "O1 | 3.55 0.34 -0.16 | 0.02 0.08 -0.04 | 0.00 0.00 | -1.68 -1.69", "N3 | 1.63 -3.24 0.33 | -0.02 -0.03 0.00 | 0.00 0.00 | -2.39 -2.39", "Si4 | 2.00 -4.78 -0.43 | -0.01 0.00 0.00 | 0.00 0.00 | 3.24 3.24", "Si5 | 5.14 0.71 -0.42 | 0.00 0.02 -0.01 | 0.00 0.00 | 3.23 3.24"]}, "curves_in_HSE06": {"columns": "x | Q in u½Å | the cell's energy in eV above its own minimum, of H_i(+1) | of H_i(0). Brackets mark a point that the curve leaves out, as one charge's electrons are changing their state there or before it, and a dash one that wasn't obtained.", "points": ["-0.18 | -0.38 | 2.658 | (4.872)", "-0.15 | -0.30 | 1.446 | (3.654)", "-0.10 | -0.21 | 0.627 | (2.825)", "-0.07 | -0.15 | 0.273 | (2.457)", "0.00 | 0.00 | 0.000 | (2.096)", "0.10 | 0.21 | 0.320 | (1.894)", "0.20 | 0.41 | 0.977 | 1.536", "0.30 | 0.62 | 1.712 | 1.130", "0.40 | 0.82 | 2.410 | 0.783", "0.50 | 1.03 | 3.020 | 0.516", "0.60 | 1.24 | 3.525 | 0.318", "0.70 | 1.44 | 3.926 | 0.174", "0.80 | 1.65 | 4.237 | 0.076", "0.90 | 1.85 | 4.473 | 0.019", "1.00 | 2.06 | 4.651 | 0.000", "1.23 | 2.53 | 4.905 | 0.093", "1.45 | 2.99 | 5.054 | 0.369", "1.68 | 3.46 | 5.211 | 0.824", "1.91 | 3.93 | (5.499) | 1.457"]}, "host_crystal": {"primitive_cell_Å": ["0.0000 0.0000 4.8559", "4.4423 2.7505 0.0000", "-4.4423 2.7505 0.0000"], "supercell_matrix": [[-2, 2, 1], [-2, -2, -1], [0, -2, 1]], "nearest_image_Å": 13.5, "means_over_directions_in_r²SCAN": {"optical_permittivity": 3.21, "static_permittivity": 5.98, "mean_longitudinal_optical_phonon_meV": 130}, "masses_of_one_band_and_valley_in_HSE06": {"electron": {"density_of_states": 0.46, "harmonic_mean": 0.46}, "hole": {"density_of_states": 2.3, "harmonic_mean": 2.3}}}, "notes_on_the_results": {"notes_with_values_in_HSE06_unless_they_name_another_method": ["At the other charge's structure H_i(+1) has a lower electronic state than the one whose values are given: by 0.18 eV in HSE06 (net spin 0 μB), 0.24 eV in DD-r²SCAN (net spin 0 μB), 0.22 eV in HISS (net spin 0 μB) and 0.35 eV in r²SCAN (net spin 0 μB).", "H_i(0) is never the lowest charge (a negative U), by at least 0.60 eV: +1 and -1 are equal at 3.80 eV from the valence band's edge.", "In HSE06, DD-r²SCAN and HISS the curves leave out one or more points at or between the minima, from where the energy or slope breaks from their trend, so barriers beyond that are less sure.", "In HSE06, DD-r²SCAN, HISS and r²SCAN an atom moves by over 0.6 Å, so one straight vibration describes the change only roughly."]}, "run_times": ["HSE06 relaxation and search for lower electronic states in our DFT code, 3 runs (161 atoms): 20 to 27 s each on one H200.", "HSE06 in our DFT code: both charges' relaxations, the points of both curves, and the searches for lower electronic states (161 atoms): 219 s on one H200.", "HSE06 relaxation of the perfect supercell, and band edges in the primitive cell, in our DFT code (160 atoms): 15 s on one H200.", "HSE06 electron–phonon couplings with the band edges in our DFT code (161 atoms): 129 s on one H200.", "DD-r²SCAN in our DFT code: both charges' relaxations, the points of both curves, and the searches for lower electronic states (161 atoms): 269 s on one H200.", "DD-r²SCAN relaxation of the perfect supercell, and band edges in the primitive cell, in our DFT code (160 atoms): 26 s on one H200.", "HISS in our DFT code: both charges' relaxations, the points of both curves, and the searches for lower electronic states (161 atoms): 359 s on one H200.", "HISS relaxation of the perfect supercell, and band edges in the primitive cell, in our DFT code (160 atoms): 36 s on one H200.", "r²SCAN in our DFT code: both charges' relaxations, the points of both curves, and the searches for lower electronic states (161 atoms): 656 s on 32 vCPUs (AMD EPYC).", "r²SCAN relaxation of the perfect supercell, and band edges in the primitive cell, in our DFT code (160 atoms): 18 s on 32 vCPUs (AMD EPYC)."]}